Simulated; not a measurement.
{"formula": "K4Mo2O6S2·3H2O", "space_group": "C2/c", "property": "band gap", "method": {"name": "HSE06, without phonons or spin–orbit coupling, but for the values that name the coupling", "program": "dft"}, "notes": ["Coordinates of k are in the reciprocal axes of the conventional cell."], "structure": {"cell": {"a": 9.867, "b": 8.356, "c": 18.492, "beta": 99.34}, "sites": [["K", "8f", 0.0677, 0.1944, 0.0611], ["K", "8f", 0.2067, 0.0134, 0.7861], ["Mo", "8f", 0.0757, 0.3842, 0.8794], ["O", "4e", 0, 0.2097, 0.25], ["O", "8f", 0.0201, 0.4425, 0.1493], ["O", "8f", 0.1627, 0.4097, 0.9693], ["O", "8f", 0.1949, 0.1148, 0.4286], ["O", "8f", 0.1993, 0.3431, 0.8241], ["H", "8f", 0.0042, 0.2844, 0.2096], ["H", "8f", 0.2378, 0.304, 0.5789], ["H", "8f", 0.2455, 0.0446, 0.4659], ["S", "8f", 0.0647, 0.1728, 0.6235]], "relaxed_in": "r²SCAN", "starting_structure": "a calculated one from the Materials Project"}, "values": {"band_gap_eV": 4.39, "gap_type": "indirect, but nearly direct", "valence_top_at": "Γ", "conduction_bottom_at": "zone-boundary point k = (0.5, 0.5, 0)", "least_direct_gap_eV": 4.41, "least_direct_gap_at": "zone-boundary point k = (0.5, 0.5, 0)", "band_gap_with_spin_orbit_eV": 4.38}, "ground_state": {"method": "r²SCAN", "program": "dft", "energy_above_hull_meV_per_atom": 0, "band_gap_eV": 3.59, "magnetic_order": "none"}, "notes_on_the_results": {"notes": ["The gap with spin–orbit coupling is HSE06's, less the 0.01 eV that the coupling takes from the gap in r²SCAN on this structure."], "on_the_method": {"known_error": "In our tests on 35 oxides of early transition metals to which it gave over 4 eV, HSE06's gap was always wider than the measured one, mostly an edge of absorption, by 1.0 eV on average."}}, "run_times": {"this_property": ["HSE06 single point with band energies (46 atoms, 9 k-points, bands at 5 k-points): 38 s on 16 vCPUs (AMD EPYC).", "r²SCAN+SOC single point with band energies (46 atoms, 15 k-points, with a search for the band edges over many further k-points): 36 s on 16 vCPUs (AMD EPYC).", "Together these used 20 vCPU-minutes.", "Of these, the runs added for a study of the band edges with spin–orbit coupling (methods run: r²SCAN+SOC) used 9.6 vCPU-minutes.", "A calculation may also rest on runs that weren't added for it."]}}